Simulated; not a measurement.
{"formula": "Nd2Tl", "space_group": "P6_3/mmc", "property": "magnetic ground state among collinear orders", "method": {"name": "r²SCAN", "program": "our DFT code", "known_error": "On metals with no moment on V to Ni or in an f shell in our tests, it told rightly whether a magnet has a net moment or is an antiferromagnet in 4 of 7, gave moments to 7 of 18 that have no magnetic order, and made weak magnets' moments several times too large. Its competing phases and elements may have used one too. Put on one zero, their energies agreed within 0.13 meV per atom in nine of ten, but about one magnetic run in fifty ended in another state."}, "notes": ["The moments are spins alone, and a site's is that within a sphere whose radius is about 0.4 of its atom's shortest bond.", "A label such as Nd1 counts that element's sites, in the structure's order.", "The values with spin–orbit coupling rest on a further run, with no atom moved and the spins started along c. All the others leave it out. That run, and the one without it on the same k-points, are VASP's in r²SCAN, since our DFT code can't add it with our PAW files that hold 4f electrons in the core. VASP's hold them there too.", "The polarisation is averaged over about 0.1 eV.", "Nd is calculated as trivalent, with its 4f electrons held in the core, so their moment and levels are left out. Its PAW file is pslibrary's, regenerated with an added f projector that was set by agreement with VASP.", "The ground state's values with spin–orbit coupling are our DFT code's without it, plus the changes that VASP finds in r²SCAN, since our DFT code can't add it with our PAW files that hold 4f electrons in the core.", "r²SCAN can give a metal moments that are too large, or that the real one lacks, and can choose the wrong order."], "caution": "Some of these results are doubtful; see the notes after them.", "structure": {"cell": {"a": 5.562, "c": 6.947}, "sites": [["Nd", "2a", 0, 0, 0], ["Nd", "2c", "1/3", "2/3", 0.25], ["Tl", "2d", "1/3", "2/3", 0.75]], "relaxed_in": "r²SCAN", "starting_structure": "a measured one from the Crystallography Open Database"}, "values": {"magnetic_order_without_4f_moments": "ferromagnetic", "kind_of_order_is_decided_in_this_method": true, "net_moment_without_4f_moments_μB_per_formula_unit": 1.04, "magnetisation_without_4f_moments_T": 0.13, "site_moments_without_4f_moments_μB": {"Nd1": 0.41, "Nd2": 0.19, "Tl": -0.04}, "spin_polarisation_at_fermi_level_percent_without_4f_moments": 62, "with_spin_orbit": {"sizes_of_spin_moments_without_4f_moments_μB": {"Nd": {"from": 0.19, "to": 0.41}}, "net_spin_moment_without_4f_moments_μB_per_formula_unit": 1.02}, "without_it_on_the_same_k_points": {"sizes_of_spin_moments_without_4f_moments_μB": {"Nd": {"from": 0.18, "to": 0.42}}, "net_spin_moment_without_4f_moments_μB_per_formula_unit": 1.04}, "list_of_orders": [{"order": "parallel spins", "energy_meV_per_magnetic_atom": 0}, {"order": "spins opposed in none of the Nd1–Nd1 pairs at 3.47 Å and 2/3 at 5.56 Å (0.4 μB on only half of the Nd)", "energy_meV_per_magnetic_atom": 31}, {"order": "spins opposed in all of the Nd1–Nd1 pairs at 3.47 Å and none at 5.56 Å (0.2 μB on only half of the Nd)", "energy_meV_per_magnetic_atom": 61}, {"order": "no moments", "energy_meV_per_magnetic_atom": 65}]}, "ground_state": {"method": "r²SCAN", "program": "our DFT code", "energy_above_hull_meV_per_atom": 9}, "notes_on_the_results": {"notes": ["By their coarse meshes of k-points, the list's energies can be several meV off.", "Its only moments lie outside the 4f shells of Nd. The real crystal's order would be set by the 4f moments, which are left out.", "This is the lowest state found from nine collinear starts. The list's distances and energies, per magnetic atom, are from rougher runs with fewer k-points, on the structure relaxed from parallel spins. With the two compared states relaxed and with the full k-points, the best other state lies 30 meV per magnetic atom higher. The atoms that count as magnetic here are half of the Nd."]}}